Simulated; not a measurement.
{"formula": "CaAg9Bi2", "space_group": "R-3m", "property": "optical response and colour of a metal", "method": {"name": "r²SCAN", "program": "dft", "known_error": "In our tests on 21 metals, its reflectance near 633 nm missed the measured one by 4 percentage points in the median, but by 19 to 28 in copper, TiN and AuAl₂, and in an earlier test by 38 in VN."}, "notes": ["The spectrum is that of independent particles, without local fields or spin–orbit coupling. The free electrons' damping isn't calculated, but taken as 0.1 eV. The transitions between bands are smeared by 0.1 eV, and their lifetimes, which would smooth peaks and dips, are left out.", "A reflectance is a flat surface's at normal incidence, and the colour is that of its mirror reflection in daylight. They and ε are means over polarisations. The film is free-standing and has that mean ε, and the sunlight is AM1.5G. The sphere is far smaller than the wavelength, and a value for a range is a mean over photon energy.", "r²SCAN puts the filled d bands of Ag too high, so any transitions from them begin too low, in a true metal by some tenths of an eV.", "The lowest plasmon is taken as the first energy at which ε₁ rises through zero with an ε₂ under 2, or under 5 if that zero is sharp. The strongest peak of energy loss can lie far higher. Over 8 eV ε₁ often grazes zero, so the plasmon can be many eV wide, and another zero could have counted. Its energy hasn't been tested against measurement."], "values": {"unscreened_plasma_energy_of_free_electrons_eV": 4.02, "polarisation_of_plasmon_and_onset": "none, as they are those of the mean ε", "lowest_plasmon_eV": 8.68, "interband_onset_eV": null, "reflectance_percent": {"450 nm": 52, "550 nm": 69, "633 nm": 74, "650 nm": 75}, "permittivity_at_633_nm": {"ε1": -16, "ε2": 14}, "interband_ε2": {"0.5 eV": 116, "0.75 eV": 61, "1 eV": 43, "1.25 eV": 37, "1.5 eV": 30, "2 eV": 13, "3 eV": 8.4, "5 eV": 4.6}, "plasmonic_quality_−ε1/ε2_at_633_nm": 1.1, "colour_CIELAB": {"L*": 86, "a*": -2, "b*": 14, "C*": 14}, "sunlight_absorbed_by_an_opaque_piece_percent": 30, "daylight_through_a_10_nm_film_percent": 33, "width_of_hyperbolic_range_eV": 0.0, "absorption_of_a_small_sphere_in_water_um2_per_um3": {"400 to 700 nm": 24, "700 to 1350 nm": 3.6}, "mean_interband_ε2_from_800_to_2500_nm": 52}, "structure": {"cell": {"a": 5.678, "c": 27.249}, "sites": [["Ca", "3a", 0, 0, 0], ["Ag", "3b", 0, 0, 0.5], ["Ag", "6c", 0, 0, 0.3333], ["Ag", "18h", 0.1652, 0.8348, 0.2495], ["Bi", "6c", 0, 0, 0.1345]], "relaxed_in": "r²SCAN", "starting_structure": "a calculated one from the Alexandria database"}, "ground_state": {"method": "r²SCAN", "program": "dft", "energy_above_hull_meV_per_atom": 110, "magnetic_order": "none"}, "notes_on_the_results": {"notes": ["With the transitions between bands, the lowest plasmon lies at 8.68 eV, where the mean ε₁ rises through zero and ε₂, with the free electrons' part, is 1.6.", "The mean ε₂ of the transitions between bands is already over 1 at 0.3 eV, the lowest energy that is looked at, so no onset is given. A clear window, in which it stays under 1 just above the plasmon, is looked for only where the plasmon lies under 5 eV.", "At 633 nm, depending on the polarisation, it reflects 73% across c and 77% along c, a contrast of 5 points by the unrounded values.", "The absorption of a small sphere of it in water has no strong, clear peak between 0.5 and 5 eV, but rises to 113 μm² per μm³ by 5 eV. The sphere's plasmon needs ε₁ near −3.5 and a small ε₂.", "The remaining notes are on the crystal's structure and ground state.", "Spin–orbit coupling takes the ground state's density of states at the Fermi level from 0.32 to 0.44 per eV per atom."]}, "run_times": {"this_property": ["r²SCAN single point with independent-particle optics (12 atoms, 256 k-points, 185 bands, k·p interpolation between the k-points): 2.6 min on 4 vCPUs (Intel Xeon)."]}}